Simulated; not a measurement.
{"formula": "Pb2Fe(CN)6", "space_group": "P-3", "property": "orbital make-up of the electronic states", "method": {"name": "r²SCAN+rVV10, with Löwdin's projections of the states", "program": "our DFT code", "known_error": "In our tests on 61 crystals, our DFT code and VASP agreed within 0.05 eV on a centre and 1 point on a share nine times in ten, but another choice of orbitals often changes a share by 10 to 60% of itself, and typically moves a centre by 0.1 eV, or by 0.3 for an early metal's d and 0.7 for a metal's p."}, "notes": ["Our DFT code projects the states on free atoms' orbitals, made orthogonal by Löwdin's method, and our own script averages over energy, so counts and shares are approximate.", "A shell's centre is the mean energy of the middle 80% of its filled states, over all its element's atoms, and its marks are the means around their 10% and 90% points. Its count includes its share of the bonds, so a formally empty shell has one too.", "What a shell has below the lowest energy that is counted, as in the 2s bands of N, O and F, is left out, so its count can be short.", "Energies are from the valence-band top, and states are counted down to −12 eV, or −17 for Pb 6s. A shell may have gaps between its marks, so its centre is a mean and needn't be a level. Weight in a distant band can pull a mark far out, and the centre too.", "The shares of the highest filled and the lowest empty state are means over any states that are degenerate with them. Those within 0.3 eV can differ, since a flatter band nearby can outweigh that state.", "The rest of the states lies in shells that aren't named, such as most elements' outer s, or in no orbital, as between the atoms. Most metals' empty p shells aren't projected on, so their neighbours' counts and shares take in part of that weight.", "These states are calculated without spin–orbit coupling, which would split Pb 6p.", "The remaining notes are on the crystal's structure and ground state.", "The gap in r²SCAN+rVV10 is typically 20 to 30% too narrow, by our tests.", "With spin–orbit coupling a gap in r²SCAN+rVV10 is usually too narrow, so it needn't be nearer the real one than the gap without."], "values": {"filled_shells": {"Pb 6s": {"electrons_per_atom": 1.9, "centre_eV": -5.84, "lower_mark_eV": -8.8, "upper_mark_eV": -1.9}, "Pb 6p": {"electrons_per_atom": 1.0, "centre_eV": -4.08, "lower_mark_eV": -6.7, "upper_mark_eV": -1.7}, "Fe 3d": {"electrons_per_atom": 6.8, "centre_eV": -1.55, "lower_mark_eV": -5.3, "upper_mark_eV": -0.1}, "C 2p": {"electrons_per_atom": 2.4, "centre_eV": -3.88, "lower_mark_eV": -6.7, "upper_mark_eV": -2.2}, "N 2p": {"electrons_per_atom": 3.7, "centre_eV": -3.55, "lower_mark_eV": -6.8, "upper_mark_eV": -1.5}}, "shares_within_0.3_eV_of_the_valence_band_top_percent": {"Fe 3d": 69, "N 2p": 26, "Pb 6s": 1, "Pb 6p": 1, "C 2p": 1, "the rest": 1}, "shares_within_0.3_eV_of_the_conduction_band_bottom_percent": {"Pb 6p": 45, "C 2p": 32, "N 2p": 8, "Fe 3d": 7, "the rest": 8}, "shares_of_the_highest_filled_state_percent": {"Fe 3d": 67, "N 2p": 27, "Pb 6s": 3, "C 2p": 2, "the rest": 1}, "shares_of_the_lowest_empty_state_percent": {"Pb 6p": 47, "C 2p": 30, "Fe 3d": 7, "N 2p": 7, "the rest": 8}}, "structure": {"cell": {"a": 7.121, "c": 5.27}, "sites": [["Pb", "2d", "1/3", "2/3", 0.3899], ["Fe", "1a", 0, 0, 0], ["C", "6g", 0.06, 0.2423, 0.8037], ["N", "6g", 0.0912, 0.3983, 0.6937]], "relaxed_in": "r²SCAN+rVV10", "starting_structure": "a calculated one from the Materials Project"}, "ground_state": {"method": "r²SCAN+rVV10", "program": "our DFT code", "energy_above_hull_meV_per_atom": 207, "magnetic_order": "none"}, "run_times": {"this_property": ["Our DFT code, r²SCAN+rVV10 single point with density of states (15 atoms, 80 k-points, 891-point k-mesh for the density of states): 23 s on 16 vCPUs (AMD EPYC)."]}}